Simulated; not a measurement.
{"formula": "Y2Ag3Au2", "space_group": "Cmmm", "property": "Mössbauer parameters", "of": {"nucleus": "197Au"}, "method": {"name": "r²SCAN", "program": "dft", "known_error": "Those of linear gold(I) were 11 to 38% too small, and those of square-planar gold(III) up to 1.9 mm/s off, most of all where the measured one is near zero."}, "notes": ["Spin–orbit coupling is left out, which can move the gradients at and beside Au. In our tests it moved some heavy elements' by next to nothing, and Bi's in Bi₂Se₃ by over half.", "Where the asymmetry is near 1, the signs and Vzz's axis say little.", "The line was fitted to shifts from −1.47 to +2.45 mm/s, so one outside that range may be further off."], "structure": {"cell": {"a": 4.045, "b": 20.487, "c": 3.611}, "sites": [["Y", "4i", 0, 0.1506, 0], ["Ag", "2a", 0, 0, 0], ["Ag", "4j", 0, 0.4344, 0.5], ["Au", "4j", 0, 0.2952, 0.5]], "relaxed_in": "r²SCAN", "starting_structure": "a calculated one from the Alexandria database"}, "values": {"sites": {"Au": {"isomer_shift_mm_per_s": null, "quadrupole_splitting_mm_per_s": 3.88, "Vzz_1e21_V_per_m2": 32.1, "asymmetry": 0.96, "Vzz_axis": "along c"}}}, "ground_state": {"method": "r²SCAN", "program": "dft", "energy_above_hull_meV_per_atom": 83, "magnetic_order": "none"}, "notes_on_the_results": {"notes": ["The parameters are for atoms at rest. Velocities are for the γ ray of 77.3 keV. The splitting has the sign of eQVzz, for the ground level's tabulated quadrupole moment Q of +547 mb (Stone, IAEA, INDC(NDS)-0833, 2021).", "At Au the isomer shift comes out as +6.05 mm/s.", "By Löwdin's projections in the DFT code, Au's d orbitals hold 9.61 electrons, and dxy + dx²−y² − (dxz + dyz)/2 − dz² is −0.01, with z along the axis of Vzz. These counts move charge from anions to cations, so they compare only between sites with like neighbours, and to about 0.03 electron. A positive imbalance makes Vzz more positive, but uneven p orbitals, which aren't counted, often outweigh it.", "The isomer shift is against a source in Pt, from the density at the nucleus by a straight line that is fitted to the measured shifts of 12 sites. It misses those by nearly a fifth of their range, so the shift isn't given as a value."]}, "run_times": {"this_property": ["r²SCAN single point with electric field gradients (7 atoms, 2,700 k-points): 1.7 min on 4 vCPUs (Intel Xeon).", "r²SCAN single point with electric field gradients on a coarser k-mesh as a check (7 atoms, 1,248 k-points): 81 s on 4 vCPUs (Intel Xeon).", "r²SCAN single point (7 atoms, 640 k-points): 51 s on 4 vCPUs (Intel Xeon).", "Together these used 16 vCPU-minutes."]}}